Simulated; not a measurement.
{"formula": "Zr2PdPtSn2", "space_group": "Pm", "property": "relaxed structure and formation energy", "method": {"name": "r²SCAN", "program": "dft", "known_error": "On alloys and other crystals with few anions or none in our tests, it missed measured formation enthalpies by 0.05 eV per atom and volumes by 1.5% on average. Its competing phases and elements may have used any of our builds. Put on one zero, their energies agreed within 0.13 meV per atom in nine of ten, but about one magnetic run in fifty ended in another state."}, "notes": ["A learned potential took the relaxation's first steps, and DFT finished it. No distortion of lower symmetry was looked for, except any that an order of spins or orbitals brings, so the crystal may be unstable against one.", "The values with spin–orbit coupling rest on a further run, with no atom moved. All the others leave it out.", "The hull is built from a list of measured and predicted phases of these elements, in the same method. Most of those were relaxed by a learned potential and then loosely by DFT, which in a few left the potential's cell as it was.", "In our tests the cohesive energies of 22 transition metals missed by 0.4 eV per atom on average, and a compound carries its elements' errors in proportion.", "A label such as Zr1 counts that element's sites, in the structure's order.", "Our list of phases has no other structure of this formula, so none was compared.", "In an intermetallic compound, boride, carbide or silicide of a transition metal, the gap in r²SCAN can be too wide as well as too narrow."], "structure": {"cell": {"a": 7.8, "b": 4.503, "c": 14.933, "beta": 100.01}, "sites": [["Zr", "1a", 0, 0, 0], ["Zr", "1a", 0.2494, 0, 0.7497], ["Zr", "1a", 0.4988, 0, 0.499], ["Zr", "1a", 0.7494, 0, 0.2496], ["Zr", "1b", 0.2479, 0.5, 0.2491], ["Zr", "1b", 0.4974, 0.5, 0.9989], ["Zr", "1b", 0.7477, 0.5, 0.7491], ["Zr", "1b", 0.9981, 0.5, 0.499], ["Pd", "1a", 0.436, 0, 0.3114], ["Pd", "1a", 0.6859, 0, 0.0619], ["Pd", "1a", 0.936, 0, 0.8119], ["Pd", "1b", 0.9359, 0.5, 0.3116], ["Pt", "1a", 0.1863, 0, 0.562], ["Pt", "1b", 0.1865, 0.5, 0.0621], ["Pt", "1b", 0.4361, 0.5, 0.8116], ["Pt", "1b", 0.6858, 0.5, 0.5619], ["Sn", "1a", 0.1234, 0, 0.3732], ["Sn", "1a", 0.3762, 0, 0.1252], ["Sn", "1a", 0.6262, 0, 0.8753], ["Sn", "1a", 0.8741, 0, 0.6253], ["Sn", "1b", 0.1211, 0.5, 0.8738], ["Sn", "1b", 0.3731, 0.5, 0.624], ["Sn", "1b", 0.6229, 0.5, 0.3729], ["Sn", "1b", 0.8714, 0.5, 0.1246]], "relaxed_in": "r²SCAN", "before_relaxation": {"source": "a calculated one from the Open Quantum Materials Database", "space_group": "Pm", "cell": {"a": 7.841, "b": 4.526, "c": 15.012, "beta": 100.02}, "sites": [["Zr", "1a", 0, 0, 0], ["Zr", "1a", 0.2495, 0, 0.7496], ["Zr", "1a", 0.4987, 0, 0.4991], ["Zr", "1a", 0.7491, 0, 0.2496], ["Zr", "1b", 0.2478, 0.5, 0.249], ["Zr", "1b", 0.4971, 0.5, 0.9988], ["Zr", "1b", 0.7475, 0.5, 0.749], ["Zr", "1b", 0.9981, 0.5, 0.4992], ["Pd", "1a", 0.4359, 0, 0.3115], ["Pd", "1a", 0.6859, 0, 0.0619], ["Pd", "1a", 0.936, 0, 0.8118], ["Pd", "1b", 0.9359, 0.5, 0.3117], ["Pt", "1a", 0.1862, 0, 0.562], ["Pt", "1b", 0.1863, 0.5, 0.062], ["Pt", "1b", 0.4361, 0.5, 0.8117], ["Pt", "1b", 0.6858, 0.5, 0.5619], ["Sn", "1a", 0.1232, 0, 0.3732], ["Sn", "1a", 0.3761, 0, 0.1252], ["Sn", "1a", 0.6262, 0, 0.8753], ["Sn", "1a", 0.874, 0, 0.6253], ["Sn", "1b", 0.1209, 0.5, 0.8736], ["Sn", "1b", 0.3731, 0.5, 0.6241], ["Sn", "1b", 0.6229, 0.5, 0.373], ["Sn", "1b", 0.8713, 0.5, 0.1246]]}}, "values": {"formation_energy_eV_per_atom": -1.007, "energy_above_hull_meV_per_atom": 1, "cohesive_energy_eV_per_atom": 5.62, "band_gap_eV": 0.74, "gap_is_direct": false, "least_direct_gap_eV": 0.81, "density_g_per_cm3": 9.28, "volume_Å3_per_atom": 21.52, "magnetic_order": "none", "formation_energy_with_spin_orbit_eV_per_atom": -1.005, "band_gap_with_spin_orbit_eV": 0.66, "least_direct_gap_with_spin_orbit_eV": 0.73, "dimensions_of_bonding": 3, "is_polar": true, "nearest_neighbours_Å": {"Pd–Sn": 2.74, "Pt–Sn": 2.75, "Zr–Pd": 2.75, "Zr–Pt": 2.75}, "neighbours": {"Zr1, Zr6 and Zr7": "2 Pt at 2.75 Å, 2 Pd at 2.76 to 2.77 Å and 6 Sn at 3.17 to 3.19 Å", "Zr2, Zr3 and Zr8": "3 Pt at 2.75 to 2.76 Å, 1 Pd at 2.76 Å and 6 Sn at 3.18 to 3.20 Å", "Zr4": "4 Pd (2 at 2.75 and 2 at 2.76 Å) and 6 Sn (4 at 3.17 and 2 at 3.18 Å)", "Zr5": "1 Pt at 2.75 Å, 3 Pd (1 at 2.75 and 2 at 2.76 Å) and 6 Sn (2 at 3.17, 3 at 3.18 and 1 at 3.19 Å)", "Pd1, Pd2, Pd3 and Pd4": "4 Sn at 2.74 to 2.75 Å and 4 Zr at 2.75 to 2.77 Å", "Pt1, Pt2, Pt3 and Pt4": "4 Sn at 2.75 to 2.78 Å and 4 Zr at 2.75 to 2.76 Å", "Sn1, Sn7 and Sn8": "3 Pd at 2.75 Å, 1 Pt at 2.78 Å and 6 Zr at 3.17 to 3.19 Å", "Sn2, Sn3 and Sn5": "2 Pd at 2.74 to 2.75 Å, 2 Pt at 2.77 Å and 6 Zr at 3.17 to 3.20 Å", "Sn4": "1 Pd at 2.74 Å, 3 Pt at 2.76 Å and 6 Zr (3 at 3.18 and 3 at 3.19 Å)", "Sn6": "4 Pt (2 at 2.75 and 2 at 2.76 Å) and 6 Zr (2 at 3.18 and 4 at 3.19 Å)"}, "lowest_mixture_of_other_formulas": [{"formula": "ZrPdSn", "space_group": "F-43m", "share_of_atoms": 0.5, "formation_energy_eV_per_atom": -0.863, "structure_is_from": "the Materials Project"}, {"formula": "ZrPtSn", "space_group": "F-43m", "share_of_atoms": 0.5, "formation_energy_eV_per_atom": -1.153, "structure_is_from": "the Materials Project"}], "energy_above_that_mixture_meV_per_atom": 1}, "notes_on_the_results": {"notes": ["The formation energy is relative to ω-Zr (lower in r²SCAN than its usual form), fcc Pd (ferromagnetic in r²SCAN, unlike the real metal; the moments lower that metal by about 10 meV per Pd atom), fcc Pt and grey Sn.", "No moments survive from a start with parallel spins.", "The band gap is indirect, from Γ to the zone-boundary point k = (0.5, 0.5, −0.5). The least direct gap lies at Γ. Here k is in the reciprocal axes of the conventional cell."]}, "run_times": {"relaxation_and_ground_state": ["The learned potential PET-MAD, first guess at the structure, which DFT may not use (24 atoms): 11 s on 4 vCPUs (Intel Xeon).", "r²SCAN single point, 2 runs (24 atoms): 49 s (30 k-points) and 70 s (18 k-points, spin-polarised) on 4 vCPUs (AMD EPYC).", "r²SCAN single point (24 atoms, 64 k-points): 21 s on 16 vCPUs (AMD EPYC).", "r²SCAN relaxation (24 atoms, 40 k-points, 5 steps): 36 s on 16 vCPUs (AMD EPYC).", "r²SCAN single point with band energies, 2 runs (24 atoms, 60 k-points): 33 s (bands at 21 k-points) and 69 s (bands at 91 k-points) on 16 vCPUs (AMD EPYC).", "r²SCAN+SOC single point with band energies (24 atoms, 30 k-points, bands at 12 k-points): 76 s on 16 vCPUs (AMD EPYC).", "Together these used 71 vCPU-minutes."]}}